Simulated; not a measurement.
{"title": "Selective deposition: binding and first reactions of BuSH [butanethiol] on bare Mo(110)", "notation": "A star marks what is bound to the surface.", "series": [{"series": "Selective deposition: BuSH [butanethiol] on each surface", "what_changes": "the surface"}, {"series": "Selective deposition: each inhibitor on bare Mo(110)", "what_changes": "the inhibitor"}], "method": {"slab": "The slab was cut from the bulk crystal, with 4 atomic layers. The lowest 2 are held at the bulk's places. For this record DFT relaxed all but the 32 held atoms of the slab's 64 (Mo₆₄), in a periodic cell of 10.89 by 10.89 Å at 109° (1.12 nm²) that is 27.5 Å high.", "dft": "Plane-wave PAW DFT, with a cutoff of 510 eV (around which the plane waves fade out), a 3×3 mesh of k-points centred on Γ, Gaussian smearing of 0.2 eV and a dipole correction. Each gas is one molecule in a box, at the same cutoff. Structures were converged on r²SCAN+rVV10's own forces, to 0.03 eV/Å unless a doubt says otherwise, by our optimiser, in which a learned potential only chooses the next point. Each energy is then a single point with a search for lower electronic states, magnetic ones included. The values in optB88-vdW, rev-vdW-DF2 and RPBE are such single points on r²SCAN+rVV10's structures, and not those methods' own minima or saddles. RPBE has no dispersion term, so can put a state that dispersion binds, as it does a large adsorbed molecule, far too high.", "search_for_poses": "Poses of the whole molecule were proposed by the learned potential PET-MAD-S 1.6.0 and another learned potential, from 240 starts and by brief heating. DFT relaxed 6 of the lowest. The bound state is the lowest that stayed whole, of those and of the reactions' own starts, and a lower one may exist.", "search_for_reactions": "The sorts of reaction were chosen by rule, from the molecule's groups and the face's sites. Each was searched with the potential PET-MAD (PET-MAD-S 1.6, learned from r²SCAN without spin), with D3(BJ) added, from many docked starts at a few sites of each kind and from the lowest poses, by climbing from half-made bonds and by driving them. DFT followed the likeliest paths of the likeliest sorts, going by their tops and by how firmly their products are held. A product is its own path's, and a lower one may lie at another site. A saddle has a negative curvature in DFT, and was followed down on both sides. No barrier was searched for between the gas, the bound state and a path's own start. A lower path, or another reaction altogether, may exist.", "warnings": "The optimiser's points go through the program's interface for dynamics, which can warn of a trajectory's energy whenever the search jumps to an unrelated structure. A real change of electronic state at a given structure shows against its single point, and is then listed as a doubt.", "states": "All of these are r²SCAN+rVV10's, unless a key names another method. An atom's number is its place in the cell, and a bonded neighbour is any atom within about 1.3 times the sum of the covalent radii, which at a saddle can be a mere contact. Energies count from the surface before the step, with any arriving gas far away. An imaginary wavenumber is from DFT's curvature along a direction that the optimiser's model gave, so its size is a lower limit. Where a molecule has no bound empty level, its LUMO is a state of its box. A d band's centre is taken from 10 eV below the Fermi level to 5 eV above. The dipole is the whole cell's, and is positive where its positive end is on top. Lists of vibrations hold the other atoms still, and so can give a smaller imaginary one. Positions are those of the molecule and the atoms that hold it, with the vacuum along +z."}, "known_errors": ["This method's transition states missed our check against measurements: r²SCAN+rVV10 put 18 of 19, mostly of small molecules on silicon and metals, lower against the gas than experiments do, and was off by 0.38 eV on average (76% of their mean size, or 3.7 decades in a rate at 250 °C), and rev-vdW-DF2 by 0.30 eV (59%). A second check judged r²SCAN+rVV10's mean errors by pass marks that we fixed beforehand. Its measurements are mostly of small molecules, and its desorptions mostly of weakly bound ones, near 200 K. The 55 free-energy barriers to desorption from metals were 22% off, mostly too high, which passes, but is no better than guessing one value for all (rev-vdW-DF2 was 30% off, mostly too low, and misses). Without Au and Ag r²SCAN+rVV10's error is 32%, which would miss. The 31 on bare oxides and graphite were 18% off, which passes (rev-vdW-DF2 was 29% off, and misses). The 20 prefactors of desorption were 1.5 decades off, mostly too high, which only just passes, but is no better than guessing one value for all. The 16 free-energy barriers to a first reaction on metals were 26% off, mostly too low, which misses (rev-vdW-DF2 was 26% off, mostly too low, and misses). The 14 free-energy barriers to a layer's decomposition on metals were 51% off, mostly too high, which misses, and is no better than guessing one value for all (rev-vdW-DF2 was 50% off, and misses). The worst was four times too high, in a perfect layer that left its fragments no free site, and 3 more layers gave no value. The 10 chances that a precursor reacts at a collision were 4.2 decades off, too high in 8, which misses, and is no better than guessing one value for all (rev-vdW-DF2 was 4.0 decades off, too high in 8, and misses). About half of those references are our estimates from the dose that saturates a face, whereas the calculation is for its best site. The 12 chances that H₂ or CH₄ reacts at a collision with a metal were 1.6 decades off, too high in 12, which passes (rev-vdW-DF2 was 1.0 decades off, too high in 10, and passes). The 43 full layers' densities were 27% off, which misses. On metals the outcome was right for 42 of 43 molecules that react on heating, and 18 of 27 that leave whole, which misses. Another 5 of its slowest cases hadn't ended. No rate was checked for a precursor of Mo, Ru or Hf, on a native oxide, or for any precursor on a layer.", "In r²SCAN+rVV10, 39 bound states moved by 0.02 eV on average (1% of the binding), and by 0.2 eV at most. The tops of 34 fastest reactions moved by 0.11 eV (11% of the barrier): four were lower by 0.1 to 0.5 eV, and three were higher, the worst by 0.8 and 1.2 eV. Once a slower reaction's top fell by 0.5 eV, which made it the fastest. Both searches share their potentials and their rules for sites, so they can miss the same path.", "Outside the rates, energies are electronic ones, extrapolated to no smearing, with no zero-point, thermal or entropy terms and no spin–orbit coupling. They hold for this slab and coverage, and the slab's size wasn't varied for this case.", "The face is one ideal slab, without steps, defects or impurities other than any that its description names, and it carries one such molecule in each cell.", "These are calculated steps on ideal slabs, and no forecast of whether or where a film grows, even where the methods agree. A rule that we built on such steps called 22 of 50 published cases of selective deposition rightly (44%), where always saying “no selectivity” gets 25."], "binding": {"value": {"quantity": "adsorption energy, which is negative where it binds. With its sign turned it's the barrier to desorption, if none lies in the way of adsorption", "eV": {"r²SCAN+rVV10": -2.05, "optB88-vdW": -1.84, "rev-vdW-DF2": -1.85, "RPBE": -0.73}, "agreement": "The slab's 3 methods with dispersion agree on the sign, and span 0.21 eV, or 10% of r²SCAN+rVV10's value. RPBE, without dispersion, has the same sign as r²SCAN+rVV10."}, "relaxed_poses_above_the_lowest_in_r²SCAN+rVV10_eV": "0.00 (it reacted), 0.81 (it reacted), 1.03 (it reacted), 1.73, 1.74, 1.75. These are the relaxations' own energies, before any search for a lower magnetic state.", "held_by": "2 bonds between its S and the face's Mo", "shortest_distances_Å": {"its S to the face's Mo": 2.42}, "states": {"the surface alone": {"bonded_neighbours_Å": {"Mo49": "10 Mo at 2.65 to 3.15", "Mo50": "10 Mo at 2.65 to 3.15"}, "bader_charges_e": {"Mo49": -0.07, "Mo50": -0.07}, "work_function_eV": 4.74, "d_band_centres_from_the_fermi_level_eV": {"Mo49": -0.34, "Mo50": -0.34}, "dipole_e_Å": 0.08}, "the free molecule": {"bonded_neighbours_Å": {"S69": "H79 1.34, C68 1.82"}, "bader_charges_e": {"S69": 0.0}, "homo_lumo_gap_eV": {"r²SCAN+rVV10": 5.37}}, "the bound molecule": {"bonded_neighbours_Å": {"Mo49": "S69 2.44, 10 Mo at 2.68 to 3.17", "Mo50": "S69 2.42, 10 Mo at 2.68 to 3.17", "S69": "H79 1.36, C68 1.85, Mo50 2.42, Mo49 2.44"}, "bader_charges_e": {"Mo49": 0.12, "Mo50": 0.13, "S69": -0.26, "sum over the atoms from the gas": -0.24}, "work_function_eV": 3.78, "dipole_e_Å": 0.66}}, "vibrations": {"method": "r²SCAN+rVV10, harmonic, with imaginary wavenumbers written as negative", "moving_atoms": "C4H10S", "zero_point_energy_less_the_reactants_eV": 0.02, "wavenumbers_per_cm": [3096, 3076, 3073, 3027, 3012, 3003, 3000, 2982, 2893, 2440, 1492, 1488, 1473, 1430, 1426, 1399, 1378, 1323, 1309, 1282, 1234, 1201, 1108, 1088, 1057, 1007, 965, 877, 868, 775, 720, 602, 542, 475, 322, 273, 247, 242, 218, 138, 98, 84, 62, 34, 19]}, "positions_Å": "Mo49 3.68 5.11 12.67; Mo50 2.68 7.73 12.64; C65 0.75 9.74 16.91; C66 1.69 8.57 16.69; C67 0.95 7.34 16.18; C68 1.82 6.12 15.91; S69 3.13 6.44 14.64; H70 0.25 10.01 15.97; H71 -0.03 9.49 17.64; H72 1.28 10.62 17.27; H73 2.22 8.32 17.61; H74 2.45 8.86 15.95; H75 0.17 7.04 16.89; H76 0.42 7.60 15.25; H77 1.24 5.29 15.51; H78 2.35 5.78 16.80; H79 4.10 6.82 15.51"}, "reactions": [{"sort": "scission of its S–H bond", "equation": "BuSH → SBu* + H*, by S–H scission", "reacting_bonds": {"where_the_path's_search_began": "over one Mo atom", "bonds_to_break": ["S69–H79"], "pairs_that_the_search_drew_together": ["H79–Mo63", "S69–Mo63"]}, "outcome": "One saddle was found on the path.", "values": [{"quantity": "barrier, from the bound molecule to the highest saddle", "eV": {"r²SCAN+rVV10": 0.15, "optB88-vdW": 0.18, "rev-vdW-DF2": 0.15, "RPBE": 0.15}, "agreement": "The slab's 3 methods with dispersion span 0.03 eV, or 20% of r²SCAN+rVV10's value."}, {"quantity": "energy of the highest saddle, from the reactants apart", "eV": {"r²SCAN+rVV10": -1.91, "optB88-vdW": -1.67, "rev-vdW-DF2": -1.7, "RPBE": -0.58}, "agreement": "The slab's 3 methods with dispersion agree on the sign, and span 0.24 eV, or 13% of r²SCAN+rVV10's value. RPBE, without dispersion, has the same sign as r²SCAN+rVV10."}, {"quantity": "reaction energy with all the products on the surface, from the reactants apart", "eV": {"r²SCAN+rVV10": -3.78, "optB88-vdW": -3.4, "rev-vdW-DF2": -3.44, "RPBE": -2.25}, "agreement": "The slab's 3 methods with dispersion agree on the sign, and span 0.38 eV, or 10% of r²SCAN+rVV10's value. RPBE, without dispersion, has the same sign as r²SCAN+rVV10."}], "notes": ["In the potential, 15 of the 20 paths that were found reached the product with no saddle."], "states": [{"state": "the path's start", "is": "a minimum", "energy_eV": -2.05, "lengths_Å": {"S69–H79": 1.36, "H79–Mo63": 3.39, "S69–Mo63": 3.4}, "bonded_neighbours_Å": {"Mo63": "10 Mo at 2.61 to 3.17", "S69": "H79 1.36, C68 1.85, Mo51 2.42, Mo52 2.45", "H79": "S69 1.36"}, "bader_charges_e": {"Mo63": -0.04, "S69": -0.26, "H79": -0.02, "sum over the atoms from the gas": -0.23}, "work_function_eV": 3.78, "dipole_e_Å": 0.66, "other_bonds_since_the_reactants": "Mo51–S69 and Mo52–S69 formed"}, {"state": "the saddle", "is": "a saddle", "energy_eV": -1.91, "lengths_Å": {"S69–H79": 1.41, "H79–Mo63": 2.36, "S69–Mo63": 2.79}, "imaginary_wavenumber_per_cm": 60, "bonded_neighbours_Å": {"Mo63": "10 Mo at 2.63 to 3.14, S69 2.79", "S69": "H79 1.41, C68 1.86, Mo51 2.41, Mo52 2.43, Mo63 2.79", "H79": "S69 1.41"}, "bader_charges_e": {"Mo63": 0.01, "S69": -0.35, "H79": -0.05, "sum over the atoms from the gas": -0.32}, "work_function_eV": 3.8, "dipole_e_Å": 0.64, "other_bonds_since_the_reactants": "Mo51–S69 and Mo52–S69 formed"}, {"state": "the path's end", "is": "a minimum", "energy_eV": -3.78, "lengths_Å": {"S69–H79": 3.46, "H79–Mo63": 2.0, "S69–Mo63": 2.42}, "bonded_neighbours_Å": {"Mo63": "H79 2.00, S69 2.42, 10 Mo at 2.71 to 3.16", "S69": "C68 1.85, Mo63 2.42, Mo51 2.43, Mo52 2.44", "H79": "Mo59 1.93, Mo63 2.00, Mo58 2.04"}, "bader_charges_e": {"Mo63": 0.3, "S69": -0.69, "H79": -0.49, "sum over the atoms from the gas": -1.1}, "work_function_eV": 3.92, "dipole_e_Å": 0.57, "other_bonds_since_the_reactants": "Mo51–S69, Mo52–S69, Mo58–H79 and Mo59–H79 formed"}], "vibrations_at_its_top": {"method": "r²SCAN+rVV10, harmonic, with imaginary wavenumbers written as negative", "moving_atoms": "C4H10S", "zero_point_energy_less_the_reactants_eV": -0.01, "wavenumbers_per_cm": [3100, 3092, 3071, 3035, 3023, 3006, 3001, 2972, 2962, 1972, 1490, 1488, 1469, 1451, 1433, 1401, 1384, 1336, 1313, 1281, 1227, 1202, 1105, 1079, 1055, 1004, 947, 868, 855, 755, 717, 572, 557, 468, 326, 261, 248, 235, 220, 132, 104, 85, 43, 12, -53]}, "positions_Å": {"the saddle": "Mo51 5.50 -0.06 12.63; Mo52 4.49 2.58 12.64; Mo63 2.70 0.01 12.58; C65 5.05 -3.03 16.80; C66 4.52 -1.63 16.53; C67 5.64 -0.59 16.47; C68 5.18 0.83 16.20; S69 4.45 1.02 14.50; H70 5.75 -3.33 16.01; H71 5.58 -3.07 17.76; H72 4.25 -3.76 16.82; H73 3.79 -1.34 17.29; H74 3.98 -1.63 15.57; H75 6.18 -0.59 17.43; H76 6.37 -0.88 15.70; H77 6.01 1.54 16.18; H78 4.42 1.18 16.90; H79 3.18 0.51 14.84", "the path's end": "Mo51 5.51 -0.05 12.64; Mo52 4.52 2.58 12.62; Mo58 0.92 -2.58 12.60; Mo59 -0.02 0.02 12.60; Mo63 2.70 -0.01 12.65; C65 4.35 -3.27 16.56; C66 3.83 -1.88 16.22; C67 4.89 -0.81 16.43; C68 4.42 0.61 16.17; S69 4.11 0.94 14.37; H70 5.21 -3.52 15.94; H71 4.65 -3.34 17.60; H72 3.58 -4.03 16.38; H73 2.94 -1.64 16.82; H74 3.49 -1.85 15.18; H75 5.25 -0.85 17.46; H76 5.76 -1.02 15.79; H77 5.18 1.35 16.45; H78 3.49 0.85 16.68; H79 1.27 -0.91 13.70"}}, {"sort": "a reaction in which its S–H bond parts", "equation": "BuSH → C₄H₉S* + H*", "reacting_bonds": {"where_the_path's_search_began": "as in a pose that reacted while it was relaxed", "bonds_to_break": ["S69–H79"], "pairs_that_the_search_drew_together": ["S69–Mo63", "H79–Mo64"]}, "outcome": "One saddle was found on the path.", "values": [{"quantity": "barrier, from the bound molecule to the highest saddle", "eV": {"r²SCAN+rVV10": 0.15, "optB88-vdW": 0.18, "rev-vdW-DF2": 0.16, "RPBE": 0.15}, "agreement": "The slab's 3 methods with dispersion span 0.03 eV, or 20% of r²SCAN+rVV10's value."}, {"quantity": "energy of the highest saddle, from the reactants apart", "eV": {"r²SCAN+rVV10": -1.9, "optB88-vdW": -1.67, "rev-vdW-DF2": -1.7, "RPBE": -0.59}, "agreement": "The slab's 3 methods with dispersion agree on the sign, and span 0.23 eV, or 12% of r²SCAN+rVV10's value. RPBE, without dispersion, has the same sign as r²SCAN+rVV10."}, {"quantity": "reaction energy with all the products on the surface, from the reactants apart", "eV": {"r²SCAN+rVV10": -3.77, "optB88-vdW": -3.4, "rev-vdW-DF2": -3.44, "RPBE": -2.24}, "agreement": "The slab's 3 methods with dispersion agree on the sign, and span 0.37 eV, or 10% of r²SCAN+rVV10's value. RPBE, without dispersion, has the same sign as r²SCAN+rVV10."}], "states": [{"state": "the saddle", "is": "a saddle", "energy_eV": -1.9, "lengths_Å": {"S69–H79": 1.41, "S69–Mo63": 2.79, "H79–Mo64": 3.38}, "imaginary_wavenumber_per_cm": 69, "bonded_neighbours_Å": {"Mo63": "10 Mo at 2.63 to 3.14, S69 2.79", "Mo64": "10 Mo at 2.64 to 3.14", "S69": "H79 1.41, C68 1.86, Mo51 2.41, Mo52 2.43, Mo63 2.79", "H79": "S69 1.41"}, "bader_charges_e": {"Mo63": 0.01, "Mo64": -0.04, "S69": -0.35, "H79": -0.05, "sum over the atoms from the gas": -0.32}, "work_function_eV": 3.81, "dipole_e_Å": 0.64, "other_bonds_since_the_reactants": "Mo51–S69 and Mo52–S69 formed"}, {"state": "the path's end", "is": "a minimum", "energy_eV": -3.77, "lengths_Å": {"S69–H79": 3.45, "S69–Mo63": 2.42, "H79–Mo64": 3.71}, "bonded_neighbours_Å": {"Mo63": "H79 1.99, S69 2.42, 10 Mo at 2.71 to 3.16", "Mo64": "10 Mo at 2.65 to 3.16", "S69": "C68 1.85, Mo63 2.42, Mo51 2.43, Mo52 2.44", "H79": "Mo59 1.93, Mo63 1.99, Mo58 2.04"}, "bader_charges_e": {"Mo63": 0.31, "Mo64": 0.0, "S69": -0.69, "H79": -0.49, "sum over the atoms from the gas": -1.1}, "work_function_eV": 3.91, "dipole_e_Å": 0.57, "other_bonds_since_the_reactants": "Mo51–S69, Mo52–S69, Mo58–H79, Mo59–H79 and Mo63–H79 formed"}]}, {"sort": "scission of one of its C–H bonds", "equation": "BuSH → C₄H₉S* + H*, by C–H scission", "reacting_bonds": {"where_the_path's_search_began": "at a C bonded to one C, two H and one S, over one Mo atom", "bonds_to_break": ["C68–H77"], "pairs_that_the_search_drew_together": ["H77–Mo52", "C68–Mo52"]}, "outcome": "One saddle was found on the path.", "values": [{"quantity": "barrier, from the bound molecule to the highest saddle", "eV": {"r²SCAN+rVV10": 0.66, "optB88-vdW": 0.74, "rev-vdW-DF2": 0.63, "RPBE": 0.89}, "agreement": "The slab's 3 methods with dispersion span 0.11 eV, or 17% of r²SCAN+rVV10's value."}, {"quantity": "energy of the highest saddle, from the reactants apart", "eV": {"r²SCAN+rVV10": -1.4, "optB88-vdW": -1.11, "rev-vdW-DF2": -1.22, "RPBE": 0.15}, "agreement": "The slab's 3 methods with dispersion agree on the sign, and span 0.29 eV, or 21% of r²SCAN+rVV10's value. RPBE, without dispersion, has the opposite sign to r²SCAN+rVV10."}, {"quantity": "reaction energy with all the products on the surface, from the reactants apart", "eV": {"r²SCAN+rVV10": -2.39, "optB88-vdW": -2.04, "rev-vdW-DF2": -2.12, "RPBE": -0.65}, "agreement": "The slab's 3 methods with dispersion agree on the sign, and span 0.35 eV, or 15% of r²SCAN+rVV10's value. RPBE, without dispersion, has the same sign as r²SCAN+rVV10."}], "notes": ["In the potential, 1 of the 26 paths that were found reached the product with no saddle."], "states": [{"state": "the saddle", "is": "a saddle", "energy_eV": -1.4, "lengths_Å": {"C68–H77": 1.44, "H77–Mo52": 1.81, "C68–Mo52": 2.43}, "imaginary_wavenumber_per_cm": 1048, "bonded_neighbours_Å": {"Mo52": "H77 1.81, C68 2.43, 10 Mo at 2.70 to 3.16, S69 2.81", "C68": "H78 1.09, C67 1.52, S69 1.82, Mo52 2.43", "H77": "Mo52 1.81"}, "bader_charges_e": {"Mo52": 0.21, "C68": -0.26, "H77": -0.11, "sum over the atoms from the gas": -0.6}, "work_function_eV": 3.85, "dipole_e_Å": 0.61, "other_bonds_since_the_reactants": "Mo52–S69, Mo63–S69 and Mo64–S69 formed"}, {"state": "the path's end", "is": "a minimum", "energy_eV": -2.39, "lengths_Å": {"C68–H77": 2.63, "H77–Mo52": 1.98, "C68–Mo52": 2.28}, "bonded_neighbours_Å": {"Mo52": "H77 1.98, C68 2.28, 10 Mo at 2.74 to 3.17, S69 2.88", "C68": "H78 1.09, C67 1.52, S69 1.77, Mo52 2.28", "H77": "Mo56 1.93, Mo53 1.97, Mo52 1.98"}, "bader_charges_e": {"Mo52": 0.4, "C68": -0.35, "H77": -0.48, "sum over the atoms from the gas": -1.11}, "work_function_eV": 3.94, "dipole_e_Å": 0.55, "other_bonds_since_the_reactants": "Mo52–S69, Mo53–H77, Mo56–H77, Mo63–S69 and Mo64–S69 formed"}]}], "other_sorts_that_were_searched": [{"sort": "scission of its C–S bond", "equation": "BuSH → SH* + C₄H₉*", "outcome": "The potential ranked it behind those above, so DFT didn't follow it."}], "rates": {"about": "Rates are by transition-state theory, from each named method's energies on r²SCAN+rVV10's structures, with a value for each temperature. The spread is the range of the methods' logarithms. rev-vdW-DF2 and optB88-vdW are close kin, so their agreement shows little. Gases are ideal, with their translation, rigid rotation, symmetry number and spin. Calculated vibrations are r²SCAN+rVV10's harmonic ones, of the whole molecule and of the surface's light atoms that it engages. A small imaginary one counts as real, and any under 50 cm⁻¹ is raised to that. Estimated vibrations come from a rule of ours, which turns a gas's rigid motions into soft vibrations and is fitted to calculated ones, so their prefactors are only typical ones. On 919 calculated states, most of them outside that fit, it misses the free energy's thermal part by 12% on average (about 13-fold in a rate at 280 °C), and by far more with bulky ligands, so it's shifted to match a like calculated state where there is one. Every site is taken to cover 0.2 nm², to match the calculated one, to ignore its neighbours and to trap each molecule that strikes it while it's empty. Desorption follows from that by detailed balance. “At once” marks a constant over kT/h, about 10¹³ s⁻¹, where this theory fails and no spread is given. A reaction's rate is how fast an unreacted site is converted for good, if that were its only reaction. A product can fall back until its by-product leaves, or until a further step uses it up, which is assumed to take a second. Only the time that a site spends unreacted is counted, so a rate can exceed that step's. An H atom that splits off an arriving molecule on a metal is assumed not to return. The rate includes the wait for a molecule, so it can't exceed the collisions, and methods that all reach that limit may still differ on the barrier. Tunnelling, other conformers and a weakly bound molecule's free gliding are left out, so the spread isn't the whole error. These are single steps on an ideal face, and not rates of growth.", "celsius": [150, 250, 350, 450], "gas_pressure_Pa": 10, "log10_collisions_with_a_site_per_second": [4.4, 4.4, 4.3, 4.3], "the_whole_molecule": {"vibrations": "calculated", "entropy_of_adsorption_J_per_mol_K_at_250_C_and_1_bar": -190, "desorption": {"log10_prefactor_per_second_at_250_C": 18.1, "arrhenius_activation_energy_eV_at_250_C": {"r²SCAN+rVV10": 1.98, "rev-vdW-DF2": 1.78, "optB88-vdW": 1.77}, "log10_rate_constant_per_second": {"r²SCAN+rVV10": [-5.5, -0.9, 2.1, 4.3], "rev-vdW-DF2": [-3.1, 1.0, 3.7, 5.7], "optB88-vdW": [-2.9, 1.1, 3.8, 5.8], "spread": [2.6, 2.0, 1.7, 1.5]}}, "log10_share_of_sites_taken_if_it_did_not_react": {"r²SCAN+rVV10": [0.0, 0.0, 0.0, -0.3], "rev-vdW-DF2": [0.0, 0.0, -0.1, -1.4], "optB88-vdW": [0.0, 0.0, -0.1, -1.5], "spread": [0.0, 0.0, 0.1, 1.2]}}, "reactions": [{"equation": "BuSH → SBu* + H*, by S–H scission", "vibrations": "calculated", "over_its_transition_state_from_the_bound_molecule": {"log10_prefactor_per_second_at_250_C": 12.3, "arrhenius_activation_energy_eV_at_250_C": {"r²SCAN+rVV10": 0.12, "rev-vdW-DF2": 0.13, "optB88-vdW": 0.15}, "log10_rate_constant_per_second": {"r²SCAN+rVV10": [10.9, 11.1, 11.3, 11.5], "rev-vdW-DF2": [10.8, 11.1, 11.3, 11.4], "optB88-vdW": [10.5, 10.9, 11.1, 11.3], "spread": [0.4, 0.2, 0.2, 0.2]}}, "log10_reverse_rate_constant_per_second": {"r²SCAN+rVV10": [-10.3, -5.9, -3.0, -0.9], "rev-vdW-DF2": [-8.7, -4.7, -1.9, 0.1], "optB88-vdW": [-8.7, -4.7, -1.9, 0.1], "spread": [1.6, 1.2, 1.1, 1.0]}, "log10_chance_that_a_colliding_molecule_reacts_before_it_leaves": {"r²SCAN+rVV10": [0.0, 0.0, 0.0, 0.0], "rev-vdW-DF2": [0.0, 0.0, 0.0, 0.0], "optB88-vdW": [0.0, 0.0, 0.0, 0.0], "spread": [0.0, 0.0, 0.0, 0.0]}, "log10_rate_per_site_per_second_if_it_were_the_only_reaction": {"r²SCAN+rVV10": [4.4, 4.4, 4.3, 4.3], "rev-vdW-DF2": [4.4, 4.4, 4.3, 4.3], "optB88-vdW": [4.4, 4.4, 4.3, 4.3], "spread": [0.0, 0.0, 0.0, 0.0]}}, {"equation": "BuSH → C₄H₉S* + H*", "vibrations": "calculated and estimated", "over_its_transition_state_from_the_bound_molecule": {"log10_prefactor_per_second_at_250_C": 12.3, "arrhenius_activation_energy_eV_at_250_C": {"r²SCAN+rVV10": 0.13, "rev-vdW-DF2": 0.13, "optB88-vdW": 0.15}, "log10_rate_constant_per_second": {"r²SCAN+rVV10": [10.8, 11.1, 11.3, 11.5], "rev-vdW-DF2": [10.8, 11.1, 11.3, 11.4], "optB88-vdW": [10.5, 10.9, 11.1, 11.3], "spread": [0.3, 0.2, 0.2, 0.2]}}, "log10_reverse_rate_constant_per_second": {"r²SCAN+rVV10": [-10.3, -5.9, -3.0, -0.8], "rev-vdW-DF2": [-8.7, -4.7, -1.9, 0.1], "optB88-vdW": [-8.7, -4.7, -1.9, 0.1], "spread": [1.6, 1.2, 1.1, 0.9]}, "log10_chance_that_a_colliding_molecule_reacts_before_it_leaves": {"r²SCAN+rVV10": [0.0, 0.0, 0.0, 0.0], "rev-vdW-DF2": [0.0, 0.0, 0.0, 0.0], "optB88-vdW": [0.0, 0.0, 0.0, 0.0], "spread": [0.0, 0.0, 0.0, 0.0]}, "log10_rate_per_site_per_second_if_it_were_the_only_reaction": {"r²SCAN+rVV10": [4.4, 4.4, 4.3, 4.3], "rev-vdW-DF2": [4.4, 4.4, 4.3, 4.3], "optB88-vdW": [4.4, 4.4, 4.3, 4.3], "spread": [0.0, 0.0, 0.0, 0.0]}}, {"equation": "BuSH → C₄H₉S* + H*, by C–H scission", "note": "By r²SCAN+rVV10 at 250 °C its H could return within a second, so its rate holds only if that H is carried off.", "vibrations": "calculated and estimated", "over_its_transition_state_from_the_bound_molecule": {"log10_prefactor_per_second_at_250_C": 12.3, "log10_rate_constant_per_second": {"r²SCAN+rVV10": [5.4, 6.8, 7.6, 8.3], "rev-vdW-DF2": [5.7, 7.0, 7.8, 8.4], "optB88-vdW": [4.5, 6.0, 7.0, 7.7], "spread": [1.2, 1.0, 0.8, 0.7]}}, "log10_rate_per_site_per_second_if_it_were_the_only_reaction": {"r²SCAN+rVV10": [4.4, 4.4, 4.3, 4.3], "rev-vdW-DF2": [4.4, 4.4, 4.3, 4.3], "optB88-vdW": [4.2, 4.4, 4.3, 4.3], "spread": [0.2, 0.0, 0.0, 0.0]}}]}, "run_times": ["placing of the adsorbate's starts, by geometry alone: 3 s on 4 vCPUs (AMD EPYC).", "relaxations with a learned potential, and not DFT, 2 runs (79 atoms): 1 to 30 s each on one shared H100.", "anneals by molecular dynamics, and relaxations with a learned potential, and not DFT, 4 runs (79 atoms): 26 to 63 s each on one shared H100.", "search for poses with the learned potential PET-MAD-S 1.6.0 and D3 (79 atoms): 710 s on 16 vCPUs (Intel Xeon).", "r²SCAN+rVV10 relaxation, with the learned potential PET-MAD choosing the steps, 8 runs (64 to 79 atoms): 118 to 585 s each on 16 vCPUs (AMD EPYC).", "r²SCAN+rVV10 single point, with a search for lower electronic states, 12 runs (64 to 79 atoms): 468 to 917 s each on 16 vCPUs (AMD EPYC).", "r²SCAN+rVV10 relaxation of a molecule in the DFT code, with the learned potential PET-MAD choosing the steps (15 atoms): 24 s on 8 vCPUs (AMD EPYC).", "r²SCAN+rVV10 single point of a molecule in the DFT code, with a search for lower electronic states (15 atoms): 36 s on 8 vCPUs (AMD EPYC).", "search for the step's paths with the learned potential PET-MAD and D3(BJ), 3 runs (79 atoms): 1,200 to 2,280 s each on 16 vCPUs (AMD EPYC).", "r²SCAN+rVV10 search for saddles and their ends in the DFT code, with the learned potential PET-MAD choosing the steps, 3 runs (79 atoms): 2,671 to 5,993 s each on 16 vCPUs (AMD EPYC).", "rev-vdW-DF2 single point of a molecule in the DFT code, with a search for lower electronic states (15 atoms): 18 s on 8 vCPUs (AMD EPYC).", "optB88-vdW single point of a molecule in the DFT code, with a search for lower electronic states (15 atoms): 19 s on 8 vCPUs (AMD EPYC).", "RPBE single point of a molecule in the DFT code, with a search for lower electronic states (15 atoms): 11 s on 8 vCPUs (AMD EPYC).", "rev-vdW-DF2 single point, with a search for lower electronic states, 2 runs (64 to 79 atoms): 342 to 480 s each on 16 vCPUs (AMD EPYC).", "optB88-vdW single point, with a search for lower electronic states, 2 runs (64 to 79 atoms): 237 to 431 s each on 16 vCPUs (AMD EPYC).", "RPBE single point, with a search for lower electronic states, 2 runs (64 to 79 atoms): 231 to 398 s each on 16 vCPUs (AMD EPYC).", "rev-vdW-DF2 single points on 3 structures in the DFT code, with a search for lower electronic states, 3 runs (79 atoms): 818 to 1,276 s each on 16 vCPUs (AMD EPYC).", "optB88-vdW single points on 3 structures in the DFT code, with a search for lower electronic states, 3 runs (79 atoms): 865 to 1,292 s each on 16 vCPUs (AMD EPYC).", "RPBE single points on 3 structures in the DFT code, with a search for lower electronic states, 3 runs (79 atoms): 851 to 1,232 s each on 16 vCPUs (AMD EPYC).", "r²SCAN+rVV10 force constants by finite differences in the DFT code, 8 runs (79 atoms): 2,259 to 2,819 s each on 16 vCPUs (AMD EPYC, Intel Xeon).", "r²SCAN+rVV10 force constants by finite differences in the DFT code (15 atoms): 335 s on 8 vCPUs (AMD EPYC)."]}